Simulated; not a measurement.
{"formula": "CaCuP2O7", "space_group": "P2_1/c", "property": "the electronic and static permittivities, Born charges and optical vibrations at Γ", "method": {"name": "the dielectric response, starting from the crystal as relaxed in r²SCANh", "program": "our DFT code", "run_in": "r²SCAN, with HSE06's ε∞", "as_run": ["A magnet's response isn't set up here in r²SCANh, so the crystal was relaxed again in r²SCAN. Its cell is then 0.4% larger, and its gap on the k-mesh is 1.57 eV."], "in_general": "Perturbation theory gives the electronic permittivity and, except in most magnets, the Born charges. Where it can't take the ground state's functional, another stands in. Harmonic vibrations give the ions' part. Against measurements, r²SCAN's electronic permittivity was typically 5% off (HSE06's 2%), at worst 31% high or 66% low, and the top frequency 3%. Across 120 crystals, r²SCAN's static permittivity was typically 4% off below 20, and 21% above. Our DFT code gives the electrons' response and force constants. A repeat uses VASP. Our own scripts take slopes where runs give only forces or Berry phases, impose symmetry and sum rules, find the modes, and apply Gonze and Lee's formulas.", "caveats": ["Our DFT code calculated the vibrations at Γ and the Born charges in r²SCAN, from the forces and the Berry phases with atoms moved, for the relaxed crystal, in its magnetic order. Perturbation theory here doesn't take that functional with spin, so the electronic permittivity is HSE06's, on the same structure. In our tests HSE06's electronic permittivity was 5% below the measured one in MnO, and 7 to 25% below PBEsol+U's in four oxides."]}, "notes": ["A magnet's response isn't set up here in r²SCANh, so the crystal was relaxed again in r²SCAN. Its cell is then 0.4% larger, and its gap on the k-mesh is 1.57 eV.", "Our DFT code calculated the vibrations at Γ and the Born charges in r²SCAN, from the forces and the Berry phases with atoms moved, for the relaxed crystal, in its magnetic order. Perturbation theory here doesn't take that functional with spin, so the electronic permittivity is HSE06's, on the same structure. In our tests HSE06's electronic permittivity was 5% below the measured one in MnO, and 7 to 25% below PBEsol+U's in four oxides."], "structure": {"cell": {"a": 5.218, "b": 8.028, "c": 13.242, "beta": 111.63}, "sites": [["Ca", "4e", 0.0129, 0.1787, 0.2245], ["Cu", "4e", 0.3153, 0.6401, 0.6109], ["P", "4e", 0.327, 0.2014, 0.0153], ["P", "4e", 0.4121, 0.0277, 0.6647], ["O", "4e", 0.1154, 0.1862, 0.9026], ["O", "4e", 0.1801, 0.0438, 0.7062], ["O", "4e", 0.2519, 0.1019, 0.0994], ["O", "4e", 0.3127, 0.1065, 0.5465], ["O", "4e", 0.329, 0.622, 0.7653], ["O", "4e", 0.3744, 0.6652, 0.472], ["O", "4e", 0.4966, 0.6496, 0.1545]], "relaxed_in": "r²SCANh", "starting_structure": "a measured one from the Crystallography Open Database"}, "values": {"electronic_permittivity": "2.83 (in HSE06, on the structure from r²SCAN)", "static_permittivity": 7.7, "refractive_index": "1.683 (in HSE06, on the structure from r²SCAN)", "birefringence": "0.059 (in HSE06, on the structure from r²SCAN)", "lowest_optical_vibration_at_Γ_in_cm⁻¹": "79 (in r²SCAN)", "highest_vibration_at_Γ_without_the_longitudinal_shift_in_cm⁻¹": "1200 (in r²SCAN)", "highest_vibration_at_Γ_with_the_longitudinal_shift_in_cm⁻¹": 1217}, "notes_on_the_results": {"notes": ["Electronic permittivity ε∞, with the ions held: 2.90 along b, and from 2.70 to 2.89 in the plane of a and c, with a mean of 2.83. Well below the gap and above the vibrations, the mean gives a refractive index of 1.683, and the birefringence is 0.059.", "Born charges in e, as means over directions, with their range over an element's sites: Ca +2.57, Cu +2.06, P +3.62 to +3.69, O −1.84 to −1.63.", "Static permittivity, with the ions free and the cell held: 7.89 along b, and from 7.14 to 7.95 in the plane of a and c, with a mean of 7.66. Of the 4.83 that the ions add to the mean, 1.03 comes from the vibration at 181 cm⁻¹ (kinetic energy 52% Ca, 32% O and 10% Cu). The lowest vibration that adds 0.1 or more is at 116 cm⁻¹ (44% Ca, 41% O and 11% Cu), and adds 0.21. The polar vibrations' mean frequency, weighted by what each adds and taken over inverse squares, is 210 cm⁻¹.", "Optical vibrations at Γ, without the longitudinal shift, run from 79 to 1200 cm⁻¹, and number 129. The lowest one's kinetic energy is 38% O, 24% Cu, 19% Ca and 18% P, and the highest one's 57% O and 43% P. With the field that a long polar wave brings, the highest frequency in any direction is 1217 cm⁻¹.", "For comparison, the crystal was relaxed again and calculated wholly in PBEsol, with a U of 7 eV on Cu. Its volume there is the same. That gives a mean electronic permittivity of 3.25 and a static one of 8.44, with the lowest vibration at 78 cm⁻¹."]}, "run_times": {"this_calculation": ["Our DFT code, r²SCAN single point, 2 runs (44 atoms, spin-polarised): 27 s (24 k-points) and 59 s (72 k-points) on 16 vCPUs (Intel Xeon).", "Our DFT code, r²SCAN relaxation (44 atoms, 24 k-points, spin-polarised, 6 steps): 47 s on 16 vCPUs (Intel Xeon).", "Our DFT code, r²SCAN single point with band energies, 2 runs (44 atoms, 72 k-points, spin-polarised): 93 s (bands at 67 k-points) and 3.3 min (bands at 79 k-points) on 16 vCPUs (Intel Xeon).", "Our DFT code, r²SCAN finite-difference Γ-point phonons with their ground state (44 atoms, 30 k-points, spin-polarised): 86 min on 16 vCPUs (AMD EPYC).", "Our DFT code, r²SCAN single point with Berry-phase polarisation, 67 runs (44 atoms, 72 k-points, spin-polarised): 3.2 to 13 min each on 16 vCPUs, summing to 7.7 h.", "Our DFT code, HSE06 single point (44 atoms, 12 k-points, spin-polarised): 1.7 min on 16 vCPUs (Intel Xeon).", "Our DFT code, HSE06 DFPT permittivity and Born charges with their ground state (44 atoms, 12 k-points, spin-polarised): 31 min on 32 vCPUs (AMD EPYC).", "Our DFT code, PBEsol+U single point, 3 runs (44 atoms, spin-polarised): from 26 s (24 k-points) to 41 s (72 k-points) on 16 vCPUs, summing to 97 s.", "Our DFT code, PBEsol+U search for the lowest filling of the orbitals (44 atoms, 6 k-points, spin-polarised, light settings): 27 s on 4 vCPUs (AMD EPYC).", "Our DFT code, PBEsol+U relaxation (44 atoms, 24 k-points, spin-polarised, 8 steps): 44 s on 16 vCPUs (Intel Xeon).", "Our DFT code, PBEsol+U single point with band energies, 3 runs (44 atoms, 72 k-points, spin-polarised): from 69 s (bands at 79 k-points) to 92 s (bands at 15 k-points) on 16 vCPUs, summing to 3.9 min.", "Our DFT code, PBEsol+U DFPT Γ-point phonons, permittivity and Born charges with their ground state (44 atoms, 30 k-points, 48-point k-mesh for the field's response in a reduced basis, spin-polarised): 4.6 h on 16 vCPUs (Intel Xeon).", "Together these used 240 vCPU-hours."]}}